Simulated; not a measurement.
{"formula": "Na2Sr3PaSe6", "space_group": "C2/m", "property": "effective masses", "method": {"name": "r²SCAN+rVV10 without spin–orbit coupling or phonons, as the bare bands' conductivity masses, averaged over each edge's carriers at 300 K", "program": "The DFT code and BoltzTraP2 26.3.1"}, "notes": ["A carrier's mass is the harmonic mean over directions.", "The distance to the next band is the least at one k-point, among the states within 0.1 eV of the edge.", "A density-of-states mass is that of one band with both spins which would hold as many carriers.", "The moments are held in their order, which a real crystal may have lost at 300 K. Another order, even of nearly the same energy, can halve or double a heavy mass.", "Values are capped at 50 mₑ. A heavier mass is only rough, and the interpolation's noise can make it far too light.", "In reality an actinide's 5f bands are much changed by spin–orbit coupling and by correlation, which are left out, so the figures for any edge that is made of them are only a rough guide.", "Coordinates of k are in the reciprocal axes of the conventional cell.", "The remaining notes are on the crystal's structure and ground state.", "Few compounds of Pa have been made, so a missing competing phase is likelier than usual.", "A partly filled 5f shell has several states in r²SCAN, and a calculation can end in one that is up to 0.1 eV per atom above the lowest, with another gap and another ranking of the magnetic orders.", "r²SCAN puts the filled 5f levels of protactinium too high and the empty ones too low, so the real gap may be much wider than r²SCAN's.", "With spin–orbit coupling a gap in r²SCAN+rVV10 is usually too narrow, so it needn't be nearer the real one than the gap without.", "r²SCAN+rVV10 can choose the wrong magnetic order, or give one to a crystal that really has none."], "caution": "Some of these results are doubtful; see the notes after them.", "values": {"electron_mass_mₑ": 5.2, "electron_masses_by_direction_mₑ": {"at 5° from [101]": 4.0, "along b": 4.5, "at 5° from [10−1]": 10}, "electron_density_of_states_mass_mₑ": 4.2, "effective_density_of_conduction_states_at_300_K_per_cm3": 2.2e+20, "conduction_bottom_at": "zone-boundary point k = (0, 1, 0)", "distance_to_the_next_conduction_band_of_its_spin_eV": 0.01, "distance_to_the_conduction_bottom_of_the_other_spin_eV": 0.15, "hole_mass_mₑ": "over 50", "hole_masses_by_direction_mₑ": {"at 12° from [10−1]": "over 50", "along b": "over 50", "at 13° from [101]": "over 50"}, "hole_density_of_states_mass_mₑ": 17, "effective_density_of_valence_states_at_300_K_per_cm3": 1.8e+21, "valence_top_at": "Γ", "distance_to_the_next_valence_band_of_its_spin_eV": 1.72, "distance_to_the_valence_top_of_the_other_spin_eV": 1.64}, "structure": {"cell": {"a": 7.485, "b": 12.947, "c": 7.403, "beta": 109.6}, "sites": [["Na", "4g", 0, 0.1652, 0], ["Sr", "2c", 0, 0, 0.5], ["Sr", "4h", 0, 0.3289, 0.5], ["Pa", "2b", 0, 0.5, 0], ["Se", "4i", 0.2631, 0, 0.2371], ["Se", "8j", 0.2381, 0.3408, 0.237]], "relaxed_in": "r²SCAN+rVV10", "starting_structure": "a calculated one from the Alexandria database"}, "ground_state": {"method": "r²SCAN+rVV10", "program": "dft", "energy_above_hull_meV_per_atom": 19, "magnetic_order": "ferromagnetic", "kind_of_order_is_decided_in_this_method": false}, "notes_on_the_results": {"notes": ["The valence band comes within 0.02 eV of its top at the zone-boundary point k = (0, 1, 0) too.", "Holes, whose edge lies at Γ: 240 mₑ at 12° from [10−1], 300 along b and 420 at 13° from [101], with a harmonic mean of 300. Their band comes within 0.02 eV of that edge at the zone-boundary point k = (0, 1, 0), where the gap counts as direct. Their density-of-states mass, that of one band with both spins which would hold as many carriers as all their valleys do, is 17.1 mₑ. At the edge's own wavevector, the next band of its spin lies 1.72 eV lower. Among the states within 0.1 eV of the edge, that vertical distance is no smaller. The other spin's edge lies about 1.64 eV lower.", "The gap of these bands, 0.97 eV, is well under HSE06's, 2.32, so their edges may be other states than the real ones, or have other shapes.", "The remaining notes are on the crystal's structure and ground state.", "The ground state's moments on protactinium are the spins alone, without the orbital moments that spin–orbit coupling brings. The real moments on protactinium, and their order, may be quite different, or they may vanish.", "The magnetic order is undecided, since the lowest states are too close to rank with confidence. The spins lie 7.4 Å or more apart and hardly couple, so they would be paramagnetic at all but the lowest temperatures.", "The gap depends on the order: in r²SCAN+rVV10 and on the same k-points, another state, with opposed spins and no net moment, has a gap that is 0.07 eV wider."], "on_the_method": {"known_error": "We have no test on magnets or on bands as narrow as its electrons' and holes', whose masses depend strongly on the functional, and whose real carriers often hop as small polarons."}}, "run_times": {"this_property": ["r²SCAN+rVV10 single point with band energies, 5 runs (12 atoms, 180 k-points, spin-polarised): from 20 s (bands at 55 k-points) to 1.8 min (bands at 320 k-points) on 16 vCPUs, summing to 5.5 min.", "BoltzTraP2, band interpolation and Boltzmann transport (12 atoms, 8 bands, 575 irreducible k-points): 6 s on 4 vCPUs (Intel Xeon).", "Together these used 89 vCPU-minutes."]}}